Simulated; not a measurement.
{"material": "amorphous Y₄₇Hf₃₂Sc₂₁ oxide", "family": "amorphous high-κ oxides", "design": {"base": "Y", "second": "Sc", "second_percent": 21, "third": "Hf", "third_percent": 32, "fourth": null, "fourth_percent": 0, "nitrogen": 0}, "nominal_atomic_percent": {"Hf": 12.03, "O": 62.41, "Sc": 7.89, "Y": 17.67}, "method": "One cell of this glass, which learned potentials quenched from the melt and DFT then relaxed. One cell's values scatter about the glass's. Springs kept the hot anions from pairing. So fast a quench leaves more disorder than a real glass has, and the composition may really crystallise or unmix. VASP then calculated the cells in r²SCAN+rVV10 at one k-point, without spin. A cell counts as relaxed if no force is over 0.15 eV/Å. A learned potential proposes how the ions follow a strain or a field, and directions in which it slides are pinned. That can leave one cell's modulus a fifth too high. The moduli are Voigt's averages, an upper bound. Neighbours are counted within 1.32 times the cation's usual distance to its three nearest anions, and their means are over the cations. The mean bond length averages each kind of bond's median. The formation energy is from the elements' crystals and molecules, whose runs had their own cutoff and k-meshes, with no correction. The electrons' responses are plain r²SCAN's. The spectrum is of independent electrons on a finer mesh, with the empty bands raised by HSE06's shift. Tauc's line is fitted where α is 30,000 to 200,000 per cm, and no gap is given where it ends well below the cells' lowest transitions. The index is at 633 nm, from ε∞ in a finite field, with that spectrum's dispersion.", "check_against_measurements": {"summary": "Against measurements on dense films and bulk glasses of oxides and oxynitrides, this method's mean error, and its root-mean-square error in a change, were: density 1% low and 5% (45 cases); Young's modulus 18% low and 21% (29 cases); index 1% high and 3% (34 cases); dielectric constant κ 3% low and 37% (76 cases); Tauc gap 13% low and 23% (31 cases, and 1 with no value). Over amorphous materials of all sorts, they were 1% high and 2% for 50 bond lengths, and 1% high and 13% for 53 coordination numbers. No formation energy or thermal conductivity was compared.", "properties": {"density": {"bar": "met", "least_change_taken_as_resolved": "12%"}, "Young's modulus": {"bar": "missed, with an error in a change of 21% (23% among films), against a bar of 11% and 64% for predicting no change", "least_change_taken_as_resolved": "26%"}, "refractive index": {"bar": "missed, with an error in a change of 4.1% among films, against a bar of 3.5% and 19% for predicting no change", "least_change_taken_as_resolved": "7%"}, "dielectric constant κ": {"bar": "missed, with an error in a change of 37% (45% among films), against a bar of 15% and 90% for predicting no change", "least_change_taken_as_resolved": "57%"}, "Tauc gap": {"bar": "missed, with an error in a change of 23%, against a bar of 9% and 39% for predicting no change", "least_change_taken_as_resolved": "26%"}, "mean bond length": {"bar": "missed, with an error in a change of 2.7% among films, against a bar of 2% and 22% for predicting no change", "least_change_taken_as_resolved": "4%"}, "mean coordination number": {"bar": "missed, with an error in a change of 13% (15% among films), against a bar of 10% and 69% for predicting no change", "least_change_taken_as_resolved": "17%"}}}, "atoms_in_the_cell": {"Hf": 12, "O": 63, "Sc": 8, "Y": 18}, "density_g_per_cm3": 6.408, "youngs_modulus_gpa": 123.679, "mean_coordination": 6.263, "mean_bond_length_angstrom": 2.197, "formation_energy_ev_per_atom": -3.834, "bulk_modulus_gpa": 126.427, "shear_modulus_gpa": 46.254, "failures": [], "structure_from_the_learned_potential": {"cubic_cell_side_angstrom": 10.979, "positions_angstrom": {"Hf": [[2.137, 0.363, 3.549], [0.817, 10.885, 8.141], [5.302, 6.588, 7.015], [2.435, 7.7, 8.269], [6.662, 3.563, 7.613], [5.773, 4.587, 2.076], [8.969, 6.308, 2.019], [8.645, 8.835, 7.694], [1.88, 6.087, 1.92], [10.192, 0.639, 1.282], [5.198, 10.786, 3.591], [5.505, 9.346, 9.02]], "O": [[2.786, 3.493, 8.502], [9.291, 0.196, 3.057], [3.55, 8.882, 9.886], [7.405, 10.272, 8.482], [9.185, 2.318, 4.894], [8.043, 1.996, 7.765], [3.777, 0.179, 2.004], [4.917, 10.894, 7.855], [5.706, 9.897, 5.395], [0.041, 6.857, 1.505], [1.742, 7.096, 3.714], [3.332, 9.597, 4.052], [4.393, 2.971, 2.437], [2.938, 5.28, 0.318], [6.414, 1.253, 4.478], [8.657, 10.197, 5.982], [8.901, 7.468, 6.177], [10.229, 9.704, 8.695], [8.376, 4.495, 6.759], [0.926, 1.817, 4.396], [8.472, 7.762, 0.585], [6.738, 3.721, 3.717], [6.748, 7.862, 8.087], [1.233, 7.351, 9.837], [9.245, 7.237, 8.916], [4.329, 8.414, 7.537], [0.743, 4.018, 0.287], [5.916, 8.123, 10.674], [0.689, 10.213, 4.388], [1.209, 6.293, 7.354], [3.001, 7.895, 1.457], [1.401, 4.435, 3.014], [3.676, 1.027, 4.665], [5.989, 2.665, 9.371], [9.533, 5.176, 3.651], [8.663, 5.137, 0.374], [3.74, 6.237, 8.913], [2.426, 0.867, 7.142], [1.284, 1.065, 1.78], [6.226, 7.134, 5.268], [10.34, 4.202, 8.799], [5.787, 10.91, 10.568], [6.547, 0.425, 2.144], [3.738, 2.356, 10.849], [0.189, 4.042, 5.948], [5.378, 2.268, 6.822], [3.622, 6.72, 5.85], [5.77, 4.731, 6.105], [8.783, 10.487, 0.302], [9.741, 1.695, 10.497], [9.091, 8.035, 3.226], [7.074, 6.094, 2.693], [5.96, 8.938, 2.973], [1.887, 0.282, 9.742], [9.713, 2.595, 2.044], [5.617, 5.564, 0.284], [4.15, 5.657, 2.813], [10.838, 1.239, 6.93], [6.171, 5.283, 8.568], [1.696, 9.309, 7.285], [2.952, 3.732, 5.488], [6.764, 2.863, 1.213], [0.381, 9.707, 1.178]], "Sc": [[9.668, 2.898, 6.924], [10.59, 3.466, 3.753], [4.097, 7.127, 10.957], [1.678, 2.488, 6.19], [7.723, 1.985, 3.015], [9.876, 3.621, 10.904], [5.252, 1.557, 0.974], [10.089, 0.477, 4.927]], "Y": [[4.848, 3.011, 4.795], [2.341, 2.994, 1.42], [4.28, 7.559, 3.822], [1.441, 4.924, 9.387], [7.728, 1.03, 9.828], [6.73, 0.499, 6.558], [7.046, 9.449, 1.089], [7.579, 5.366, 4.83], [4.527, 4.307, 9.854], [0.17, 8.545, 3.115], [3.792, 1.538, 8.767], [10.368, 8.356, 10.596], [3.564, 10.111, 6.263], [7.365, 6.492, 10.068], [10.011, 5.907, 7.34], [7.594, 8.701, 4.631], [1.891, 5.533, 5.289], [2.536, 10.04, 0.498]]}}, "structure_relaxed_by_dft": {"cubic_cell_side_angstrom": 10.981, "positions_angstrom": {"Hf": [[2.129, 0.364, 3.539], [0.818, 10.882, 8.126], [5.31, 6.598, 7.003], [2.446, 7.708, 8.296], [6.65, 3.564, 7.604], [5.8, 4.59, 2.082], [8.967, 6.327, 2.021], [8.643, 8.835, 7.685], [1.844, 6.064, 1.894], [10.202, 0.641, 1.294], [5.191, 10.796, 3.585], [5.51, 9.345, 9.023]], "O": [[2.788, 3.5, 8.517], [9.269, 0.219, 3.061], [3.564, 8.869, 9.892], [7.405, 10.269, 8.489], [9.185, 2.33, 4.893], [8.041, 2.001, 7.763], [3.771, 0.194, 2.001], [4.908, 10.888, 7.854], [5.697, 9.898, 5.392], [0.016, 6.87, 1.511], [1.747, 7.071, 3.698], [3.312, 9.6, 4.035], [4.418, 2.955, 2.426], [2.959, 5.264, 0.327], [6.413, 1.252, 4.479], [8.646, 10.201, 5.978], [8.906, 7.462, 6.165], [10.222, 9.718, 8.678], [8.377, 4.498, 6.772], [0.921, 1.819, 4.378], [8.464, 7.763, 0.581], [6.759, 3.722, 3.721], [6.75, 7.869, 8.068], [1.239, 7.382, 9.875], [9.247, 7.249, 8.918], [4.328, 8.409, 7.547], [0.742, 4.097, 0.344], [5.927, 8.114, 10.67], [0.674, 10.223, 4.391], [1.222, 6.283, 7.387], [2.998, 7.869, 1.466], [1.402, 4.426, 3.021], [3.673, 1.025, 4.655], [5.995, 2.659, 9.366], [9.542, 5.193, 3.65], [8.662, 5.139, 0.388], [3.729, 6.237, 8.946], [2.416, 0.863, 7.131], [1.277, 1.074, 1.768], [6.226, 7.142, 5.268], [10.345, 4.206, 8.828], [5.796, 10.902, 10.573], [6.549, 0.425, 2.148], [3.741, 2.349, 10.847], [0.188, 4.042, 5.95], [5.362, 2.264, 6.822], [3.624, 6.734, 5.846], [5.772, 4.735, 6.097], [8.815, 10.471, 0.3], [9.763, 1.697, 10.516], [9.082, 8.07, 3.204], [7.075, 6.108, 2.708], [5.941, 8.944, 2.962], [1.88, 0.245, 9.737], [9.725, 2.605, 2.045], [5.634, 5.554, 0.285], [4.172, 5.622, 2.824], [10.831, 1.236, 6.916], [6.162, 5.289, 8.56], [1.699, 9.301, 7.292], [2.952, 3.727, 5.491], [6.783, 2.859, 1.205], [0.389, 9.716, 1.21]], "Sc": [[9.666, 2.894, 6.911], [10.597, 3.475, 3.745], [4.112, 7.114, 10.971], [1.669, 2.48, 6.17], [7.725, 1.983, 3.018], [9.892, 3.633, 10.921], [5.262, 1.552, 0.967], [10.077, 0.474, 4.925]], "Y": [[4.846, 3.017, 4.785], [2.361, 2.996, 1.425], [4.268, 7.552, 3.794], [1.451, 4.95, 9.4], [7.749, 1.03, 9.827], [6.716, 0.499, 6.561], [7.056, 9.45, 1.094], [7.594, 5.374, 4.837], [4.534, 4.302, 9.855], [0.185, 8.53, 3.137], [3.786, 1.534, 8.761], [10.349, 8.393, 10.61], [3.559, 10.096, 6.255], [7.374, 6.485, 10.068], [10.018, 5.904, 7.349], [7.582, 8.709, 4.618], [1.898, 5.535, 5.296], [2.535, 10.022, 0.501]]}}, "run_times": ["melt and quench on the learned potential PET-MAD-S 1.6 (with VASP's single points, to correct its pressure), 6 runs (101 to 104 atoms): 7,435 to 10,806 s each on 4 vCPUs (AMD EPYC).", "r²SCAN+rVV10 relaxation in VASP, 6 runs (101 to 104 atoms): 522 to 2,285 s each on 16 vCPUs (AMD EPYC, Intel Xeon).", "r²SCAN response to a field in VASP, 4 runs (101 atoms): 1,221 to 2,786 s each on 16 vCPUs (AMD EPYC, Intel Xeon).", "r²SCAN+rVV10 force constants in VASP, 4 runs (101 atoms): 720 to 1,327 s each on 16 vCPUs (AMD EPYC, Intel Xeon).", "r²SCAN+rVV10 elastic constants in VASP, 6 runs (101 to 104 atoms): 1,027 to 1,600 s each on 16 vCPUs (AMD EPYC, Intel Xeon).", "HSE06 levels in VASP, 4 runs (101 atoms): 280 to 375 s each on 16 vCPUs (AMD EPYC, Intel Xeon).", "r²SCAN optical spectrum in VASP, 4 runs (101 atoms): 731 to 1,189 s each on 16 vCPUs (AMD EPYC, Intel Xeon)."]}